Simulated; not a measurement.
{"formula": "ZrCuAgAl", "space_group": "F-43m", "property": "relaxed structure and formation energy", "method": {"name": "r²SCAN", "program": "dft", "known_error": "On alloys and other crystals with few anions or none in our tests, it missed measured formation enthalpies by 0.05 eV per atom and volumes by 1.5% on average. Its competing phases and elements may have used any of our builds. Put on one zero, their energies agreed within 0.13 meV per atom in nine of ten, but about one magnetic run in fifty ended in another state."}, "notes": ["A learned potential took the relaxation's first steps, and DFT finished it. No distortion of lower symmetry was looked for, except any that an order of spins or orbitals brings, so the crystal may be unstable against one.", "The hull is built from a list of measured and predicted phases of these elements, in the same method. Most of those were relaxed by a learned potential and then loosely by DFT, which in a few left the potential's cell as it was.", "In our tests the cohesive energies of 22 transition metals missed by 0.4 eV per atom on average, and a compound carries its elements' errors in proportion.", "The states at the Fermi level are averaged over about 0.1 eV.", "The formation energy is relative to ω-Zr (lower in r²SCAN than its usual form), fcc Cu, fcc Ag and fcc Al.", "Our list of phases has no other structure of this formula, so none was compared."], "structure": {"cell": {"a": 6.418}, "sites": [["Zr", "4a", 0, 0, 0], ["Cu", "4c", 0.25, 0.25, 0.25], ["Ag", "4d", 0.75, 0.75, 0.75], ["Al", "4b", 0.5, 0.5, 0.5]], "relaxed_in": "r²SCAN", "before_relaxation": {"source": "a calculated one from the Open Quantum Materials Database", "space_group": "F-43m", "cell": {"a": 6.464}, "sites": [["Zr", "4a", 0, 0, 0], ["Cu", "4c", 0.25, 0.25, 0.25], ["Ag", "4d", 0.75, 0.75, 0.75], ["Al", "4b", 0.5, 0.5, 0.5]]}}, "values": {"formation_energy_eV_per_atom": -0.235, "energy_above_hull_meV_per_atom": 121, "cohesive_energy_eV_per_atom": 4.25, "band_gap_eV": 0.0, "states_at_fermi_level_per_eV_per_atom": 0.32, "unenhanced_sommerfeld_coefficient_mJ_per_K2_per_mol_of_atoms": 0.75, "density_g_per_cm3": 7.28, "volume_Å3_per_atom": 16.52, "magnetic_order": "none", "dimensions_of_bonding": 3, "is_polar": false, "nearest_neighbours_Å": {"Cu–Al": 2.78, "Zr–Ag": 2.78, "Zr–Cu": 2.78}, "neighbours": {"Zr": "4 Cu at 2.78 Å, 4 Ag at 2.78 Å and 6 Al at 3.21 Å", "Cu": "4 Al at 2.78 Å, 4 Zr at 2.78 Å and 6 Ag at 3.21 Å", "Ag": "4 Zr at 2.78 Å, 4 Al at 2.78 Å and 6 Cu at 3.21 Å", "Al": "4 Cu at 2.78 Å, 4 Ag at 2.78 Å and 6 Zr at 3.21 Å"}, "lowest_mixture_of_other_formulas": [{"formula": "ZrCuAl", "space_group": "P-62m", "share_of_atoms": 0.75, "formation_energy_eV_per_atom": -0.475, "structure_is_from": "Alexandria"}, {"formula": "Ag", "share_of_atoms": 0.25}], "energy_above_that_mixture_meV_per_atom": 121}, "notes_on_the_results": {"notes": ["No lower state came from starting with parallel spins."]}, "run_times": {"relaxation_and_ground_state": ["The learned potential PET-MAD, first guess at the structure, which DFT may not use (4 atoms): 12 s on 4 vCPUs (AMD EPYC).", "r²SCAN single point, 4 runs (4 atoms): from 6 s (8×8×8 k-mesh, light settings) to 11 s (8×8×8 k-mesh, spin-polarised, light settings) on 4 vCPUs (Intel Xeon), summing to 36 s.", "r²SCAN relaxation, 2 runs (4 atoms, 4 steps): 10 s (8×8×8 k-mesh) and 28 s (15×15×15 k-mesh) on 4 vCPUs (Intel Xeon).", "r²SCAN single point with band energies (4 atoms, 9×9×9 k-mesh, bands at 132 k-points): 15 s on 4 vCPUs (Intel Xeon).", "Together these used 6.7 vCPU-minutes."]}}